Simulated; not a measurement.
{"formula": "Eu4Mg3H14", "space_group": "P-62m", "property": "magnetic ordering temperature, exchange couplings and magnons", "method": {"name": "r²SCAN+U (U = 5.4 eV on Eu) linear response, with a classical Monte Carlo", "program": "The DFT code and UppASD 6.0.2", "known_error": "It gave 0.5 to 2.9 times the measured one, and came within a quarter for none."}, "notes": ["These values belong to the calculated collinear order, which may well not be the real one, and another order would have others.", "The spins are turned slightly, with all the electrons free to relax, and the energy is mapped on E = −Σ J e·e over pairs of unit vectors, so a positive J favours parallel spins.", "The model leaves out anisotropy, which can hold a collinear order against a small gain.", "The Curie–Weiss temperature is much rougher than an ordering temperature, and can have the wrong sign where couplings compete.", "A coupling's neighbours are the number of such pairs that an atom of its first site has, on average.", "With the same couplings, quantum spins S would have mean-field and Curie–Weiss temperatures (S + 1)/S times as large as these classical ones.", "The model leaves out the spins' dipolar energy, which matters where they order at a few kelvin.", "With a U the couplings and magnons may still be too strong. Classical spins order too low, which can hide that in the temperature.", "An element's sites are numbered as they come in the structure.", "The remaining notes are on the crystal's structure and ground state.", "r²SCAN can make the volume of a compound of divalent Eu 5% too small.", "r²SCAN puts europium's filled 4f states too high, so the real gap may be much wider than r²SCAN's.", "r²SCAN can choose the wrong magnetic order, or give one to a crystal that really has none."], "caution": "Some of these results are doubtful; see the notes after them.", "values": {"curie_temperature_K": null, "mean_field_temperature_K": null, "curie_weiss_temperature_K": 6.5, "model_keeps_the_order": false, "magnon_bandwidth_meV": null, "mean_spins_with_what_they_induce_μB": {"Eu1": 7.0, "Eu2": 7.0}, "chief_couplings": [{"pair": "Eu2–Eu2", "distance_Å": 3.33, "neighbours": 1, "J_meV": 2.97}, {"pair": "Eu2–Eu2", "distance_Å": 3.67, "neighbours": 1, "J_meV": -0.54}, {"pair": "Eu2–Eu2", "distance_Å": 6.41, "neighbours": 6, "J_meV": 0.22}, {"pair": "Eu1–Eu1", "distance_Å": 3.7, "neighbours": 3, "J_meV": 1.17}, {"pair": "Eu1–Eu2", "distance_Å": 4.06, "neighbours": 6, "J_meV": -0.46}, {"pair": "Eu1–Eu2", "distance_Å": 6.5, "neighbours": 6, "J_meV": 0.09}]}, "structure": {"cell": {"a": 6.406, "c": 7.007}, "sites": [["Eu", "2c", "1/3", "2/3", 0], ["Eu", "2e", 0, 0, 0.2379], ["Mg", "3g", 0.4564, 0, 0.5], ["H", "2d", "1/3", "2/3", 0.5], ["H", "3f", 0.7354, 0, 0], ["H", "3g", 0.7659, 0, 0.5], ["H", "6i", 0.3884, 0, 0.2306]], "relaxed_in": "r²SCAN", "starting_structure": "a guess, made by putting other elements into another crystal's structure, and relaxing or resizing it with learned potentials"}, "ground_state": {"method": "r²SCAN", "program": "dft", "energy_above_hull_meV_per_atom": 3, "magnetic_order": "ferromagnetic"}, "notes_on_the_results": {"notes": ["Europium's couplings are weak, so they can be sensitive to the PAW data, to the U, and to the orbitals on which that acts, which here are orthogonalised pseudo-atomic ones.", "In this calculation it is an insulator.", "All of one atom's couplings add up to: Eu1 +2.01, Eu2 +1.34 meV. The model fades them out between 7 and 14 Å, and each sum is of the faded ones, though the chief couplings are given whole. Couplings that aren't listed change these sums markedly.", "Cooled in UppASD, the model ends in another collinear order, 2.9 meV per spin below this order. That gain is 77.4% of the cooled state's energy. In that state the Eu2–Eu2 pairs at 3.67 Å that are parallel in this order have a mean cosine of −1.00, and the Eu1–Eu2 pairs at 4.06 Å that are parallel in this order have a mean cosine of −1.00.", "In a classical Monte Carlo (UppASD) the cooled state orders at 21 K, against 29 K in mean field. Since that state isn't the collinear order that was calculated, neither of its temperatures is given as a value. Couplings from small turns may not hold so far from the calculated order, so they suggest only that turning some spins would lower it.", "The response is on a k-mesh of 100 points, with a smearing of 0.05 eV."]}, "run_times": {"this_property": ["r²SCAN+U single point (21 atoms, 100 k-points, spin-polarised, light settings): 27 s on 4 vCPUs (Intel Xeon).", "r²SCAN+U single point with exchange couplings (21 atoms, 100 k-points, spin-polarised): 7.5 min on 8 vCPUs (Intel Xeon).", "UppASD, classical Heisenberg Monte Carlo temperature scan with the model's ground state (4 spins and 362 couplings per cell, supercells of some thousands of spins): 2.0 min on 2 vCPUs (Intel Xeon).", "Together these used 66 vCPU-minutes."]}}